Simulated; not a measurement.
{"formula": "Ga2O3", "space_group": "C2/m", "property": "a dopant's or impurity's charge states, levels and formation energy", "of": {"defect": "Sc on Ga's site", "site": ["Ga", "4i", 0.3413, 0, 0.1856]}, "series": ["Guests on Ga's site in Ga2O3 (C2/m)", "Sc on Ga's site in different crystals"], "results": {"r²SCAN": {"method": {"name": "r²SCAN supercell at one k-point, searched from several starting structures in PBEsol, corrected for its size, and set against HSE06's band edges, with the energies of the states that are stable or nearly so from a larger supercell of 160 atoms", "program": "VASP 6.6.1 for the supercells and the alignment of the band edges, and our DFT code for the host's permittivities, gap in HSE06 and competing phases, with our own scripts for the search, the relaxations and the size correction", "known_error": "As it's run here, against 16 measured levels of s and p elements on a site (12 in Si or Ge), this method was 0.09 eV off on average, or 7% of the gap (34% at worst), where guessing mid-gap is 31% off. That passed our mark. It gave no value for 2 more. The tests of the method as it's run here weren't blind: the calculation, and our rules for which values count, were refined after results on those cases had been seen, though nothing was fitted to them. Formation energies were checked only for 8 interstitial 3d metals in Si, and were 0.43 eV (16%) from measured ones on average, and mostly too low.", "formation_energies": "They are VASP's, all lowered by 0.08 eV, which is our DFT code's difference from it on single points at a charge of 0, each with its own elements. That is because VASP's PAW files here are lighter."}, "values": {"host_band_gap_in_HSE06_eV": 4.2, "stable_charges": [0], "transition_levels": [], "formation_energy_with_fermi_level_at_valence_band_top_eV": {"0": 0.28}, "formation_energy_with_fermi_level_in_mid_gap_eV": 0.28, "growth_for_these_energies": {"favours_the_defect": "most", "chemical_potentials_from_elements_at_0_K_eV": {"Sc": -4.61, "Ga": -0.17}, "in_equilibrium_with": ["solid ScGaO₃ from the Materials Project"]}}, "bader_charges": {"method": "Bader's partition of r²SCAN's density in our DFT code, on VASP's structures and spins, in units of e. They are usually much smaller than formal charges.", "by_the_cell's_charge": {"0": {"guest": 2.12, "atom_that_it_replaces": 2.03, "nearest_neighbours": [{"element": "O", "count": 6, "mean_charge": -1.35, "in_the_perfect_crystal": -1.33}]}}}, "second_code": {"method": "Our DFT code repeated the stable states in r²SCAN as single points on VASP's structures and spins, with its own PAW files and its own energies of the elements. It then searched each for a lower electronic state, with the spin free and the atoms held. The structures, the band edges, any change in a larger supercell and any hydrogen-like estimate are taken from the first calculation, so those aren't checked. For a localised carrier only the closed shell at its structure was repeated, since its energy is taken from that.", "formation_energy_from_the_elements_in_mid_gap": {"VASP_eV": -4.08, "dft_eV": -4.16, "difference_as_percent": -1.9}, "search_by_charge": {"0": "It found no state more than 0.05 eV lower."}}}, "HSE06": {"method": {"name": "HSE06 supercell at one k-point, with the atoms relaxed from where r²SCAN left them after a search in PBEsol, and also from where the other hybrid did, and corrected for its size, with r²SCAN's changes of energy in a larger supercell of 160 atoms", "program": "Our DFT code, after the semilocal runs in VASP 6.6.1, with our own scripts for the search, the relaxations and the size correction", "known_error": "As it's run here, against 18 measured levels of s and p elements on a site (13 in Si or Ge), this method was 0.08 eV off on average, or 9% of the gap (36% at worst), and mostly too high, where guessing mid-gap is 32% off. That passed our mark. The tests of the method as it's run here weren't blind: the calculation, and our rules for which values count, were refined after results on those cases had been seen, though nothing was fitted to them."}, "values": {"host_band_gap_eV": 4.21, "stable_charges": null, "transition_levels": [{"charges": "+1/0", "above_valence_band_eV": null, "below_conduction_band_eV": null}]}}, "DD-RSH-CAM": {"method": {"name": "DD-RSH-CAM supercell at one k-point, with the atoms relaxed from where r²SCAN left them after a search in PBEsol, and also from where the other hybrid did, and corrected for its size, with r²SCAN's changes of energy in a larger supercell of 160 atoms", "program": "Our DFT code, after the semilocal runs in VASP 6.6.1, with our own scripts for the search, the relaxations and the size correction", "known_error": "As it's run here, against 16 measured levels of s and p elements on a site (13 in Si or Ge), this method was 0.10 eV off on average, or 10% of the gap (42% at worst), and mostly too high, where guessing mid-gap is 31% off. That passed our mark. It gave no value for 2 more. The tests of the method as it's run here weren't blind: the calculation, and our rules for which values count, were refined after results on those cases had been seen, though nothing was fitted to them."}, "values": {"host_band_gap_eV": 5.72, "stable_charges": null, "transition_levels": [{"charges": "+1/0", "above_valence_band_eV": null, "below_conduction_band_eV": null}]}}}, "agreement": "This defect has settled charges or levels only in r²SCAN, so no other functional confirms them.", "formation_energy_from_the_elements_in_mid_gap": {"about": "The guest comes from its element at 0 K, and any atom that it replaces returns to its own, so no compound limits their chemical potentials. The Fermi level is in the middle of HSE06's gap, and each method has its own lowest charge there. The elements have r²SCAN's structures and magnetic orders in each method, but for weak moments and moves worth under 0.05 eV, and any change that r²SCAN found in a larger supercell is added in each. Unless it's noted otherwise, the r²SCAN and rev-vdW-DF2 values are VASP's, shifted by our DFT code's difference from it on single points in r²SCAN. The HSE06 value comes from the same code and supercells as its levels, with no dispersion forces. The rev-vdW-DF2 value comes from single points in VASP on r²SCAN's structures and spins, at each charge within 0.5 eV of the lowest in r²SCAN. HSE06's and rev-vdW-DF2's formation energies haven't been checked against measurements. HSE06's value rests on elemental Sc, and a hybrid is poorly suited to a metal with partly filled d bands.", "r²SCAN": {"program": "VASP, shifted towards our DFT code", "charge": 0, "energy_eV": -4.16}, "HSE06": {"program": "our DFT code", "charge": 0, "energy_eV": -4.26, "by_charge_with_fermi_level_at_valence_band_top_eV": {"0": -4.26}}, "rev-vdW-DF2": {"program": "VASP, shifted towards our DFT code", "charge": 0, "energy_eV": -4.03}, "agreement": {"on_the_sign": "they agree", "spread_eV": 0.23, "spread_as_percent_of_the_mean_size": 6}}, "explaining_quantities": {"about": "These are for the first supercell, and the charges that came out stable, except those whose energy is only an estimate. Each functional relaxes from the last one's structure, and stops once it's predicted to gain under 8 meV more (16 in r²SCAN, after its first step), so distances may be a few hundredths of an Å off its own minimum, or still the last one's. One k-point can split bonds that should be equal, by as much as 6% for a soft centre in a narrow gap, and so a splitting of that size doesn't show a real distortion. A guest's move off its site may be false too. Orbitals are Kohn–Sham ones at the supercell's one k-point, which misses the band edges, and count from that functional's own valence-band top with no correction for the cell's charge, so they aren't transition levels. The nearest atoms needn't all be bonded.", "host_band_edges_on_r²SCAN's_structure_with_the_mean_potentials_aligned": {"r²SCAN": {"valence_band_top_eV": 0.0, "conduction_band_bottom_eV": 3.0}, "HSE06": {"valence_band_top_eV": -0.86, "conduction_band_bottom_eV": 3.34}}, "host_static_permittivity_in_r²SCAN_principal_values": [10.1, 10.5, 12.4], "r²SCAN": {"moments_and_shares": "within VASP's atomic spheres", "nearest_atoms_of_the_replaced_atom_Å": {"O": [1.94, 1.95, 1.95, 2.01, 2.07, 2.07]}, "by_charge": {"+1": {"is_settled": false, "nearest_atoms_Å": {"O": [2.01, 2.02, 2.07, 2.13, 2.17, 2.17]}, "guest_off_its_site_Å": 0.09, "largest_move_of_a_host_atom_Å": 0.25, "percent_of_the_trapped_carrier_on_the_guest": 1}, "0": {"nearest_atoms_Å": {"O": [2.04, 2.04, 2.04, 2.13, 2.18, 2.18]}, "guest_off_its_site_Å": 0.05, "largest_move_of_a_host_atom_Å": 0.12, "the_cell's_moment_μB": 0, "highest_filled_orbital": {"eV": -0.02, "percent_on_the_guest": 0}, "lowest_empty_orbital": {"eV": 3.94, "percent_on_the_guest": 1}}}}, "HSE06": {"moments_and_shares": "Hirshfeld's and Voronoi's, in our DFT code", "nearest_atoms_of_the_replaced_atom_Å": {"O": [1.94, 1.94, 1.94, 2.01, 2.08, 2.08]}, "by_charge": {"+1": {"is_settled": false, "nearest_atoms_Å": {"O": [2.01, 2.01, 2.06, 2.13, 2.16, 2.17]}, "guest_off_its_site_Å": 0.08, "largest_move_of_a_host_atom_Å": 0.25, "the_cell's_moment_μB": 1, "moment_on_the_guest_μB": 0.0, "highest_filled_orbital": {"eV": -0.07, "percent_on_the_guest": 0}, "lowest_empty_orbital": {"eV": 1.39, "percent_on_the_guest": 1}}, "0": {"is_settled": false, "nearest_atoms_Å": {"O": [2.01, 2.02, 2.02, 2.12, 2.16, 2.17]}, "guest_off_its_site_Å": 0.05, "largest_move_of_a_host_atom_Å": 0.1, "the_cell's_moment_μB": 0, "highest_filled_orbital": {"eV": -0.03, "percent_on_the_guest": 0}, "lowest_empty_orbital": {"eV": 5.16, "percent_on_the_guest": 0}}}}, "DD-RSH-CAM": {"moments_and_shares": "Hirshfeld's and Voronoi's, in our DFT code", "nearest_atoms_of_the_replaced_atom_Å": {"O": [1.94, 1.94, 1.94, 2.01, 2.08, 2.08]}, "by_charge": {"+2": {"is_settled": false, "nearest_atoms_Å": {"O": [1.99, 2.04, 2.04, 2.07, 2.08, 2.13]}, "guest_off_its_site_Å": 0.28, "largest_move_of_a_host_atom_Å": 0.93, "the_cell's_moment_μB": 0, "highest_filled_orbital": {"eV": -0.1, "percent_on_the_guest": 0}, "lowest_empty_orbital": {"eV": 6.54, "percent_on_the_guest": 1}}, "+1": {"is_settled": false, "nearest_atoms_Å": {"O": [2.02, 2.02, 2.06, 2.1, 2.16, 2.17]}, "guest_off_its_site_Å": 0.05, "largest_move_of_a_host_atom_Å": 0.21, "the_cell's_moment_μB": 1, "moment_on_the_guest_μB": 0.0, "highest_filled_orbital": {"eV": -0.06, "percent_on_the_guest": 0}, "lowest_empty_orbital": {"eV": 3.85, "percent_on_the_guest": 0}}, "0": {"is_settled": false, "nearest_atoms_Å": {"O": [2.02, 2.02, 2.02, 2.11, 2.16, 2.16]}, "guest_off_its_site_Å": 0.04, "largest_move_of_a_host_atom_Å": 0.1, "the_cell's_moment_μB": 0, "highest_filled_orbital": {"eV": -0.03, "percent_on_the_guest": 0}, "lowest_empty_orbital": {"eV": 6.72, "percent_on_the_guest": 0}}}}}, "structure": {"host": {"relaxed_in": "r²SCAN", "relaxed_by": "our DFT code", "cell": {"a": 12.256, "b": 3.04, "c": 5.809, "beta": 103.81}, "sites": [["Ga", "4i", 0.0905, 0, 0.2948], ["Ga", "4i", 0.3413, 0, 0.1856], ["O", "4i", 0.1642, 0, 0.6091], ["O", "4i", 0.1733, 0, 0.0635], ["O", "4i", 0.4963, 0, 0.7562]], "starting_structure": "a measured one from the Crystallography Open Database"}, "defect_in_r²SCAN": {"supercell_vectors_Å": [[7.517, 1.52, -5.638], [-6.128, 7.599, -0.002], [4.74, 7.599, 5.643]], "the_16_nearest_atoms_from_the_guest_by_charge_Å": {"+1, not settled": [["O", -0.31, 1.62, 1.15], ["O", -0.31, -1.62, 1.16], ["O", -1.92, 0.0, -0.78], ["O", 2.13, 0.0, 0.07], ["O", 0.2, -1.58, -1.47], ["O", 0.2, 1.58, -1.48], ["Ga", 0.06, -3.08, -0.06], ["Ga", 0.06, 3.08, -0.07], ["Ga", -1.68, -1.53, -2.16], ["Ga", -1.68, 1.54, -2.16], ["O", 1.2, 0.01, 3.02], ["Ga", -3.23, 0.0, 0.55], ["Ga", 0.19, 1.55, 2.91], ["Ga", 0.22, -1.55, 2.91], ["O", 2.5, 0.0, -2.29], ["Ga", 3.06, 1.58, 0.55]], "0": [["O", 2.01, 0.0, 0.32], ["O", -0.4, -1.62, 1.17], ["O", -0.4, 1.62, 1.17], ["O", -1.98, 0.0, -0.78], ["O", 0.15, -1.59, -1.48], ["O", 0.15, 1.59, -1.48], ["Ga", -0.01, -3.07, -0.05], ["Ga", -0.01, 3.07, -0.06], ["Ga", -1.74, -1.53, -2.15], ["Ga", -1.74, 1.53, -2.15], ["Ga", 0.12, 1.54, 2.92], ["Ga", 0.11, -1.55, 2.92], ["Ga", -3.27, 0.0, 0.56], ["O", 1.1, 0.0, 3.14], ["Ga", 2.96, -1.54, 0.59], ["Ga", 2.96, 1.55, 0.59]]}}}, "notes": {"on all the methods": ["Charges from +2 to −2 were calculated, in a supercell of 80 atoms whose images lie 9.5 Å apart. There, at one mean-value k-point, away from Γ, VASP relaxed 65 defect structures with PBEsol, and then, with r²SCAN, the best at each charge that the defect held. A relaxation stops, often at its first step in the second functional, once it is predicted to gain under 4 meV more in the first or 8 meV in the second (16 after its first step), and that gain is counted. One that runs out of steps may have up to 50 meV left. The size correction (after Kumagai and Oba) uses a static permittivity of 10.1 to 12.5 by axis. Of the structures in PBEsol, 4 began from random distortions on the reported site, at a charge of 0. Where PBEsol left other forms near the best there, the lowest few were relaxed in r²SCAN too. Last, one in PBEsol began from the best structure of a nearby charge. That stage found no clearly lower state that is counted. Each of two sites of Ga had its own search through the charges. The numbers here are for the site Ga2, on which the defect costs least in r²SCAN, to within 0.1 eV, in mid-gap.", "The levels on the other site are only for information, and are from r²SCAN's energies in the first supercell, counted from HSE06's valence-band top. On Ga1 it costs 0.81 eV more in mid-gap, and has (+1/0) at 0.70 eV.", "An electron that might trap itself beside it wasn't sought.", "Only the nearest neighbours are listed, so longer bonds may be left out.", "An element's sites are numbered in the order in which the structure lists them.", "Every value leaves out spin–orbit coupling, which in r²SCAN hardly changes the host's gap.", "The host was relaxed with its symmetry kept. On a coarser k-mesh that both codes took, VASP's gap with the supercell's PAW files differs from our DFT code's in HSE06 by −0.022 eV (−0.5%), and in DD-RSH-CAM by −0.020 eV (−0.4%).", "DD-RSH-CAM's share of exact exchange comes from the electronic permittivity in r²SCAN, and wasn't made self-consistent. Fitted to the screening in the random-phase approximation on r²SCAN's bands, its inverse range is 1.48 Å⁻¹.", "The search can still miss a lower structure. In 91 settled defects of a random sample, twelve further random starting structures at each charge that they held lowered the least energy at some Fermi level by over 0.1 eV in 11, in r²SCAN's first supercell. The median of those falls was 0.4 eV (17% of the gap), and the largest 1.9 eV. Counting unstable charges too, 27 of 424 states fell by over 0.1 eV. This record's values include no such further random structures.", "To scale any error here, 0.1 eV is 2.4% of this crystal's gap in HSE06. The tests and other runs of ours that the methods' notes cite mostly used earlier builds of the programs."], "on r²SCAN": ["Aligned by the mean electrostatic potential, HSE06's valence-band top lies 0.86 eV below r²SCAN's, and its conduction-band bottom 0.34 eV above r²SCAN's, whose gap is 3.00 eV with the supercell's settings. Unless it is said below, a deep level stays put while those edges move, so its depth changes by that edge's shift.", "With r²SCAN, VASP also relaxed the states that are stable or nearly so in a larger supercell, of 160 atoms whose images lie 12.2 Å apart, and corrected them likewise. That changed their energies by −0.02 eV at +1 with the hole trapped and −0.01 eV at 0. The results include those changes, while the structures and the relaxation that follows a capture are the first cell's. Any other charge takes the change of the nearest one that was repeated without a trapped carrier. Counting from the valence-band top, the first cell alone gave (+1/0) at 0.63 eV. Not all of that is settled.", "At a charge of 0, it has 6 O at 2.04 to 2.18 Å, where Ga had 6 O at 1.94 to 2.08 Å. At a charge of +1 the defect has the localised hole. It is shared by two O, which close from 2.81 to 2.40 Å and hold 47% and 36% of its orbital.", "The following capture's numbers are only for information, and aren't settled, since the energy of one of its two charges isn't. At a charge of +1 the defect can capture an electron from the conduction-band bottom, which frees 3.56 eV. The atoms then move, by 2.0 amu^½ Å in mass-weighted distance, and give 1.15 eV to phonons, so the emission peaks at 2.40 eV. Of that relaxation, 0.33 eV is the correction for the cell's size, mostly for the ions' polarisation beyond it. The motion and its forces are only those within the cell. By the forces that set off that motion, the phonons' mean energy is 57 meV, and so the Huang–Rhys factor is 20. That makes the band 0.60 eV wide at half its height in the cold, and 0.68 eV at 300 K. The two states' parabolas cross 1.2 eV up, which is the classical barrier to capture without light. Any error in HSE06's gap passes into these energies.", "Where Sc has a partly filled d or f shell, its levels are less sure, since r²SCAN misplaces such a shell.", "A hole traps itself beside it by 0.64 eV, and in the perfect crystal by 0.68 eV, so the defect hardly binds it, and the energy and levels at a charge of +1 aren't counted.", "These numbers aren't settled, and are only for information. With the Fermi level at the valence-band top, the formation energy came out at 0.55 eV at a charge of +2 and −0.36 eV at +1. A localised carrier's energy is from an orbital of the distorted cell without it, and moves with its band edge from r²SCAN to HSE06. Counted from the valence-band top, the runs put the level (+1/0) at 0.64 eV.", "O₂ is taken as no richer than at 1000 K and 1 bar, and all else is at 0 K.", "HSE06 often makes so wide a gap too narrow, by a few tenths of an eV or, in the widest, by over 2 eV, so levels may lie further from one edge or both than is given, and one just inside the true gap may be missed. The edges' error also passes into the formation energies of charged states, and of those with a shallow or localised carrier.", "The chemical potentials rest on energies at 0 K in r²SCAN, by our DFT code, of the elements, the host and any competing phases, each relaxed within its symmetry and searched for lower magnetic states in small cells. Those phases were picked from lists of known and predicted crystals by earlier calculations and learned potentials' estimates, so one may have been missed. Unmeasured cells that seem to be only the host with a little of the guest weren't counted.", "The formation energy depends only on the difference between the two chemical potentials, and other pairs may give the same.", "The potentials depend on a compound of which our lists have no measured structure. If it isn't really so stable, the defect would usually cost less."], "on HSE06": ["Our DFT code then relaxed the perfect cell and four of the defect's structures in HSE06, on the same lattice. The perfect cell's atoms moved by up to 0.02 Å, which gained 0.03 eV, and the defect's structures were given the same moves beforehand. The valence-band top and the gap of 4.21 eV are HSE06's by our DFT code for the crystal's own cell, whose atoms were relaxed likewise, but on a k-mesh and with its symmetry kept. That widened the gap by 0.01 eV.", "The study in r²SCAN has these doubts. A hole traps itself beside it by 0.64 eV, and in the perfect crystal by 0.68 eV, so the defect hardly binds it, and the energy and levels at a charge of +1 aren't counted. The hybrid started only from its structures and what those became in the other hybrid, so a level beside a charge of +1 isn't settled here either.", "At each structure's end our DFT code searched for a lower electronic state, with the net spin free. The atoms were held in that search, so it can miss a state that is lower only once they have moved. For the states that count it found none more than 0.03 eV lower.", "At a charge of +1 the defect was also relaxed from the structure and spin that it has in DD-RSH-CAM, which gave no clearly lower state that it holds tightly.", "With r²SCAN, VASP also relaxed the states that are stable or nearly so in a larger supercell, of 160 atoms whose images lie 12.2 Å apart, and corrected them likewise. That changed their energies by −0.02 eV at +1 and −0.01 eV at 0. HSE06 wasn't run in that cell, and its energies at those charges are given the same changes. Any other charge takes the change of the nearest one that was repeated without a trapped carrier. Where its own hole is spread and not trapped, that state takes the change of the one without it.", "As the Fermi level rises through the gap, the defect's charge seems to go from +1 to 0. (+1/0) isn't settled, and came out 0.22 eV above the valence-band top and 3.98 eV below the conduction-band bottom. No negative state was found to be stable in the gap.", "Counting from the valence-band top, the study from r²SCAN's energies, in HSE06's gap of 4.20 eV on r²SCAN's structure, has (+1/0) at 0.64 eV. That study's energy at a charge of +1 isn't plain r²SCAN's, whose self-interaction tends to spread a carrier. The trapped hole's energy is taken from its orbital, as calculated in the same structure without that carrier. Not all of that study's levels are settled.", "At a charge of 0, it has 6 O at 2.01 to 2.17 Å, where Ga had 6 O at 1.94 to 2.08 Å. At a charge of +1, with one unpaired electron and 88% of the atoms' spin on two O, it has 6 O at 2.01 to 2.17 Å, where Ga had 6 O at 1.94 to 2.08 Å.", "At a charge of +2 it can rearrange, but the best such structure that was found misses being stable by 0.17 eV where it comes nearest: it has 6 O at 1.98 to 2.15 Å, where Ga had 6 O at 1.94 to 2.08 Å, and lies 0.3 Å off the site, and 2 O atoms have moved 0.9 Å off their sites, and two O have formed a bond of 1.48 Å.", "The defect's own relaxation in HSE06 gained 0.08 eV at +2, 0.02 eV at +1 and 0.02 eV at 0. With self-interaction taken out, the study in r²SCAN traps a hole 0.64 eV from the valence-band top, at a charge of +1. Methods can differ by half an eV or more on such a carrier, even on one structure.", "The following capture's numbers are only for information, and aren't settled, since its level isn't. At a charge of +1 the defect can capture an electron from the conduction-band bottom, which frees 3.98 eV. The atoms then move, by 2.2 amu^½ Å in mass-weighted distance, and give 1.26 eV to phonons, so the emission peaks at 2.72 eV. Of that relaxation, 0.33 eV is the correction for the cell's size, mostly for the ions' polarisation beyond it. The motion and its forces are only those within the cell. By the forces that set off that motion, the phonons' mean energy is 58 meV, and so the Huang–Rhys factor is 22. That makes the band 0.64 eV wide at half its height in the cold, and 0.71 eV at 300 K. The two states' parabolas cross 1.5 eV up, which is the classical barrier to capture without light. Any error in HSE06's gap passes into these energies.", "Where Sc has a partly filled d or f shell, its levels are less sure, since its starting structures and spins come from semilocal functionals, and a hybrid too can misplace such a shell.", "HSE06 often makes so wide a gap too narrow, by a few tenths of an eV or, in the widest, by over 2 eV, so levels may lie further from one edge or both than is given, and one just inside the true gap may be missed.", "The search can miss holes that are trapped on separate anions, and the hybrid was given a further start for them only where its notes say so, on one choice of atoms. So a state with several holes may lie lower than any here, by some tenths of an eV or more, which would move or add levels on the valence band's side."], "on DD-RSH-CAM": ["Our DFT code then relaxed the perfect cell and four of the defect's structures in DD-RSH-CAM, on the same lattice. The perfect cell's atoms moved by up to 0.06 Å, which gained 0.18 eV, and the defect's structures were given the same moves beforehand. The valence-band top and the gap of 5.72 eV are DD-RSH-CAM's by our DFT code for the crystal's own cell, whose atoms were relaxed likewise, but on a k-mesh and with its symmetry kept. That widened the gap by 0.04 eV. DD-RSH-CAM's share of exact exchange falls from 100% at short range to 26% at long range, which is the inverse of the crystal's electronic permittivity, and is half way between at 0.3 Å.", "The study in r²SCAN has these doubts. A hole traps itself beside it by 0.64 eV, and in the perfect crystal by 0.68 eV, so the defect hardly binds it, and the energy and levels at a charge of +1 aren't counted. The hybrid started only from its structures and what those became in the other hybrid, so a level beside a charge of +1 isn't settled here either.", "At a charge of +2, some of the holes are in a bond between the host's own O atoms. In DD-RSH-CAM the lowest such bond that we found in the perfect crystal, calculated likewise, has its own level (+2/0) 1.40 eV above the valence-band top. The defect's state in DD-RSH-CAM lies 0.56 eV higher than it would with such holes in such bonds far away (by that bond's energy in the first supercell), so they are taken as the host's, and that method counts no charge from +2 up. Whether a charge more positive than +1 is stable isn't known.", "At each structure's end our DFT code searched for a lower electronic state, with the net spin free. The atoms were held in that search, so it can miss a state that is lower only once they have moved. For the states that count it found none more than 0.03 eV lower.", "At a charge of +1 the defect was also relaxed from the structure and spin that it has in HSE06, which gave no clearly lower state that it holds tightly.", "With r²SCAN, VASP also relaxed the states that are stable or nearly so in a larger supercell, of 160 atoms whose images lie 12.2 Å apart, and corrected them likewise. That changed their energies by −0.02 eV at +1 and −0.01 eV at 0. DD-RSH-CAM wasn't run in that cell, and its energies at those charges are given the same changes. Any other charge takes the change of the nearest one that was repeated without a trapped carrier. Where its own hole is spread and not trapped, that state takes the change of the one without it.", "As the Fermi level rises through the gap, the defect's charge seems to go from +2 to +1, then 0. (+2/+1) isn't settled, and came out 0.89 eV above the valence-band top and 4.84 eV below the conduction-band bottom. (+1/0) isn't settled, and came out 1.37 eV above the valence-band top and 4.36 eV below the conduction-band bottom. No negative state was found to be stable in the gap.", "Counting from the valence-band top, the study from r²SCAN's energies, in HSE06's gap of 4.2 eV, has (+1/0) at 0.64 eV. That puts (+1/0) 3.56 eV below HSE06's conduction-band bottom. That study's energy at a charge of +1 isn't plain r²SCAN's, whose self-interaction tends to spread a carrier. The trapped hole's energy is taken from its orbital, as calculated in the same structure without that carrier. Not all of that study's levels are settled.", "At a charge of 0, it has 6 O at 2.02 to 2.16 Å, where Ga had 6 O at 1.93 to 2.08 Å. At a charge of +1, with one unpaired electron and 84% of the atoms' spin on one O, it has 6 O at 2.02 to 2.17 Å, where Ga had 6 O at 1.93 to 2.08 Å. At a charge of +2, it has 6 O at 1.99 to 2.13 Å, where Ga had 6 O at 1.93 to 2.08 Å, and lies 0.3 Å off the site, and 2 O atoms have moved 0.9 Å off their sites, and two O have formed a bond of 1.44 Å.", "The defect's own relaxation in DD-RSH-CAM gained 0.17 eV at +2, 0.15 eV at +1 and 0.02 eV at 0. With self-interaction taken out, the study in r²SCAN traps a hole 0.64 eV from the valence-band top, at a charge of +1. Methods can differ by half an eV or more on such a carrier, even on one structure.", "The following capture's numbers are only for information, and aren't settled, since its level isn't. At a charge of +1 the defect can capture an electron from the conduction-band bottom, which frees 4.36 eV. The atoms then move, by 2.9 amu^½ Å in mass-weighted distance, and give 1.50 eV to phonons, so the emission peaks at 2.86 eV. Of that relaxation, 0.32 eV is the correction for the cell's size, mostly for the ions' polarisation beyond it. The motion and its forces are only those within the cell. By the forces that set off that motion, the phonons' mean energy is 53 meV, and so the Huang–Rhys factor is 28. That makes the band 0.66 eV wide at half its height in the cold, and 0.75 eV at 300 K. The two states' parabolas cross 1.4 eV up, which is the classical barrier to capture without light. Any error in DD-RSH-CAM's gap passes into these energies.", "Where Sc has a partly filled d or f shell, its levels are less sure, since its starting structures and spins come from semilocal functionals, and a hybrid too can misplace such a shell.", "In our tests on oxides of Zn, Cd or main-group metals, DD-RSH-CAM's gap was usually wider than the measured one, in nine of them by 0.7 eV on average. So this gap may be too wide, and levels may lie nearer one edge or both than is given.", "The search can miss holes that are trapped on separate anions, and the hybrid was given a further start for them only where its notes say so, on one choice of atoms. So a state with several holes may lie lower than any here, by some tenths of an eV or more, which would move or add levels on the valence band's side.", "This Sc has no valence electron left to give once the defect's charge is 0, so at +2 the further holes are on the host's atoms."]}, "run_times": ["HSE06 single point, with a search for lower states, in our DFT code (80 atoms): 228 s on 8 vCPUs (AMD EPYC).", "HSE06 relaxation, with a search for lower states, in our DFT code (80 atoms): 163 s on 8 vCPUs (AMD EPYC).", "HSE06 band edges of the host in our DFT code (10 atoms): 18 s on 16 vCPUs (AMD EPYC).", "HSE06 relaxation of the host's own cell in our DFT code (10 atoms): 97 s on 8 vCPUs (Intel Xeon).", "HSE06 band edges of the host in our DFT code (10 atoms): 29 s on 8 vCPUs (AMD EPYC).", "HSE06 relaxation, with a search for lower states, in our DFT code, 2 runs (80 atoms): 14 to 24 s each on one H200.", "HSE06 relaxation, with a search for lower states, in our DFT code, 2 runs (80 atoms): 15 to 21 s each on one H100.", "DD-RSH-CAM single point, with a search for lower states, in our DFT code (80 atoms): 378 s on 8 vCPUs (AMD EPYC).", "DD-RSH-CAM relaxation, with a search for lower states, in our DFT code (80 atoms): 300 s on 8 vCPUs (AMD EPYC).", "DD-RSH-CAM band edges of the host in our DFT code (10 atoms): 24 s on 16 vCPUs (AMD EPYC).", "DD-RSH-CAM relaxation of the host's own cell in our DFT code (10 atoms): 240 s on 8 vCPUs (Intel Xeon).", "DD-RSH-CAM band edges of the host in our DFT code (10 atoms): 210 s on 8 vCPUs (Intel Xeon).", "DD-RSH-CAM relaxation, with a search for lower states, in our DFT code, 2 runs (80 atoms): 32 to 42 s each on one H200.", "DD-RSH-CAM relaxation, with a search for lower states, in our DFT code, 2 runs (80 atoms): 26 to 45 s each on one H100.", "HSE06 single point, with a search for lower states, in our DFT code (80 atoms): 10 s on one H100.", "DD-RSH-CAM single point, with a search for lower states, in our DFT code (80 atoms): 15 s on one H200.", "HSE06 single point of a reference in our DFT code, 2 runs (2 to 4 atoms): 34 to 37 s each on 8 vCPUs (AMD EPYC).", "r²SCAN single point, with a search for lower states, in our DFT code, 3 runs (80 atoms): 55 to 91 s each on 8 vCPUs (AMD EPYC, Intel Xeon).", "r²SCAN single point of a reference in our DFT code, 2 runs (2 to 4 atoms): 4 to 11 s each on 8 vCPUs (AMD EPYC)."]}